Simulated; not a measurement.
{"formula": "KSb(PO4)2", "space_group": "R-3", "property": "orbital make-up of the electronic states", "method": {"name": "r²SCAN, with Löwdin's projections of the states", "program": "our DFT code", "known_error": "In our tests on 61 crystals, our DFT code and VASP agreed within 0.05 eV on a centre and 1 point on a share nine times in ten, but another choice of orbitals often changes a share by 10 to 60% of itself, and typically moves a centre by 0.1 eV, or by 0.3 for an early metal's d and 0.7 for a metal's p."}, "notes": ["Our DFT code projects the states on free atoms' orbitals, made orthogonal by Löwdin's method, and our own script averages over energy, so counts and shares are approximate.", "A shell's centre is the mean energy of the middle 80% of its filled states, over all its element's atoms, and its marks are the means around their 10% and 90% points. Its count includes its share of the bonds, so a formally empty shell has one too.", "What a shell has below the lowest energy that is counted, as in the 2s bands of N, O and F, is left out, so its count can be short.", "Energies are from the valence-band top, and states are counted down to −12 eV, or −17 for K 3p and Sb 5s. A shell may have gaps between its marks, so its centre is a mean and needn't be a level. Weight in a distant band can pull a mark far out, and the centre too.", "The shares of the highest filled and the lowest empty state are means over any states that are degenerate with them. Those within 0.3 eV can differ, since a flatter band nearby can outweigh that state.", "The rest of the states lies in shells that aren't named, such as most elements' outer s, or in no orbital, as between the atoms. Most metals' empty p shells aren't projected on, so their neighbours' counts and shares take in part of that weight.", "These states are calculated without spin–orbit coupling, which would split Sb 5p.", "The remaining notes are on the crystal's structure and ground state.", "The gap in r²SCAN is typically 20 to 30% too narrow, by our tests."], "values": {"filled_shells": {"K 3p": {"electrons_per_atom": 6.0, "centre_eV": -10.44, "lower_mark_eV": -10.6, "upper_mark_eV": -10.4}, "Sb 5s": {"electrons_per_atom": 0.7, "centre_eV": -10.09, "lower_mark_eV": -11.2, "upper_mark_eV": -4.5}, "Sb 5p": {"electrons_per_atom": 1.1, "centre_eV": -6.86, "lower_mark_eV": -8.8, "upper_mark_eV": -2.9}, "P 3p": {"electrons_per_atom": 1.1, "centre_eV": -5.07, "lower_mark_eV": -8.3, "upper_mark_eV": -1.7}, "O 2p": {"electrons_per_atom": 5.0, "centre_eV": -2.79, "lower_mark_eV": -7.3, "upper_mark_eV": -0.3}}, "shares_within_0.3_eV_of_the_valence_band_top_percent": {"O 2p": 96, "P 3p": 2, "the rest": 2}, "shares_within_0.3_eV_of_the_conduction_band_bottom_percent": {"Sb 5s": 40, "O 2p": 30, "P 3p": 1, "the rest": 29}, "shares_of_the_highest_filled_state_percent": {"O 2p": 97, "P 3p": 1, "the rest": 2}, "shares_of_the_lowest_empty_state_percent": {"Sb 5s": 37, "O 2p": 26, "the rest": 37}}, "structure": {"cell": {"a": 4.784, "c": 25.423}, "sites": [["K", "3a", 0, 0, 0], ["Sb", "3b", 0, 0, 0.5], ["P", "6c", 0, 0, 0.2355], ["O", "6c", 0, 0, 0.2936], ["O", "18f", 0.017, 0.3787, 0.8792]], "relaxed_in": "r²SCAN", "starting_structure": "a calculated one from the Materials Project"}, "ground_state": {"method": "r²SCAN", "program": "our DFT code", "energy_above_hull_meV_per_atom": 0, "magnetic_order": "none"}, "notes_on_the_results": {"notes": ["The highest energy at which K 3p holds most of the states is −10.34 eV, with no empty range between that and the next filled states."]}, "run_times": {"this_property": ["Our DFT code, r²SCAN single point with density of states (12 atoms, 6×6×6 k-mesh, 14×14×14 k-mesh for the density of states): 18 s on 16 vCPUs (AMD EPYC)."]}}